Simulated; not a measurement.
{"material": "amorphous Ba₀.₈Ga₀.₂O₀.₉₄N₀.₁ on 4H-SiC", "family": "amorphous insulators on GaN and silicon carbide", "design": {"channel": "4H-SiC", "host": "Ba", "guest": "Ga", "share": 0.2, "nitrogen": 0.1}, "what": "band alignment of amorphous Ba₀.₈Ga₀.₂O₀.₉₄N₀.₁ on 4H-SiC(0001)", "method": "The line-up is the mean of 10 stacks in r²SCAN, and the insulator's edges are the median of 6 vibrating cells in dielectric-dependent PBE0. All were quenched with the learned potential PET-MAD. The channel's edges are HSE06's, with spin–orbit coupling. The code is our DFT code, but for the channel's lattice and spin–orbit shift and the permittivity, which are VASP's. The interfaces are abrupt, with no interlayer. A stack has a gap if r²SCAN gives it over 0.3 eV at its one k-point. The others are averaged in, and the barriers are unsound if they are the majority. The optical permittivity is from r²SCAN in VASP.", "check_against_measurements": {"summary": "Barriers for holes were compared with 18 photoemission values from three groups, mostly of simple oxides on GaN. A change of insulator within one group's values was 0.63 eV off, against 1.03 eV for predicting no change, but among the metal oxides alone it was hardly better than predicting no change. Barriers for electrons failed the same check (1.6 eV off, no better than no change), and oxynitrides, the interface's own dipole and the other properties are unchecked.", "properties": {"barrier for holes": {"bar": "missed, with an error in a change of 0.63 eV, where 0.5 was allowed and predicting no change gives 1.03", "least_change_taken_as_resolved": "0.65 eV"}}, "failed": {"barrier for electrons": "an error in a change of 1.63 eV, against a bar of 0.50 and 1.60 for predicting no change"}}, "known_limit": "Against 12 measured cases on GaN and SiC, ten of this method's conduction edges were within about 0.8 eV, as often high as low. MgO's was about 3 eV too low, and that of an oxide of Al and Ti 1.5 eV too high. So a change in the barrier for electrons between insulators was no better than predicting none.", "caveats": ["By our own rule, a cell is partly crystallised if its cations' strongest Bragg peak is over half a perfect crystal's. Glassy ones have 0.15 to 0.4 of it, and some lie between.", "The hybrid's gaps of these glasses can miss those of real films by about 2 eV either way. Silica's is 9.9 eV against a measured 8.9 (Afanas'ev and Stesmans, 2000), and MgO's barriers on GaN are 2.3 eV for holes and 0.1 for electrons, against a measured 1.2 and 2.8 (Supardan and colleagues, 2019)."], "percent_of_stacks_with_a_gap": 80.0, "channel_gap_ev": 3.137, "values": {"electron_barrier_ev": -0.625, "hole_barrier_ev": 0.433, "insulator_gap_ev": 2.946}, "standard_errors_of_sampling": {"electron_barrier_ev": 0.209, "hole_barrier_ev": 0.256, "insulator_gap_ev": 0.194}, "partly_crystallised_but_counted_with_the_rest": {"stacks": "0 of 10", "cells_of_the_glass": "0 of 6"}, "definitions": "The barrier for holes is the channel's valence edge less the insulator's, and that for electrons is the insulator's conduction edge less the channel's. By our own rule, the glass's valence edge passes over one filled level for every 20 anions, which in oxides usually puts it 0.2 to 0.7 eV under the highest, and with nitrogen can put it further. Its conduction edge passes over up to as many empty levels that are spread over fewer than ten atoms.", "run_times": ["r²SCAN and HSE06 on the channel's crystal in our DFT code (8 atoms): 8 s on 16 vCPUs (Intel Xeon).", "melt, quench and vibrations of the glass with PET-MAD, 6 runs (94 atoms): 1,491 to 1,587 s each on 4 vCPUs (AMD EPYC).", "r²SCAN relaxation of the glass in our DFT code, 6 runs (94 atoms): 520 to 1,796 s each on 16 vCPUs (Intel Xeon).", "levels of the glass in our DFT code, once with HSE06 and twice with dielectric-dependent PBE0, 6 runs (94 atoms): 467 to 1,024 s each on 16 vCPUs (Intel Xeon).", "melt and quench of the insulator on the channel with PET-MAD, 10 runs (272 atoms): 1,124 to 1,626 s each on 16 vCPUs (AMD EPYC).", "r²SCAN relaxation of the stack in our DFT code, 10 runs (368 atoms): 373 to 960 s each on 16 vCPUs (Intel Xeon)."]}